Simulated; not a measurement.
{"formula": "MgPt7Sb2P2", "space_group": "I4/mmm", "property": "electric field gradients and quadrupole couplings", "method": {"name": "r²SCAN", "program": "dft", "known_error": "In our tests on 74 crystals, 83 quadrupole couplings of various elements lay typically 10% from the measured ones, and within 25% four times in five, though small ones can be far off."}, "notes": ["The gradients are for atoms at rest. Vzz is the tensor's principal value of largest size. A coupling is the size of eQVzz/h, for the isotope's tabulated quadrupole moment Q (Stone, IAEA, INDC(NDS)-0833, 2021). A site's number counts its element's sites in the structure's order.", "Spin–orbit coupling is left out, which can move the gradients at and beside Pt and Sb. In our tests it moved some heavy elements' by next to nothing, and Bi's in Bi₂Se₃ by over half."], "caution": "Some of these results are doubtful; see the notes after them.", "structure": {"cell": {"a": 3.882, "c": 29.068}, "sites": [["Mg", "2a", 0, 0, 0], ["Pt", "2b", 0, 0, 0.5], ["Pt", "4e", 0, 0, 0.304], ["Pt", "8g", 0, 0.5, 0.0715], ["Sb", "4e", 0, 0, 0.2109], ["P", "4e", 0, 0, 0.3838]], "relaxed_in": "r²SCAN", "starting_structure": "a calculated one from the Alexandria database"}, "values": {"sites": {"Mg": {"Vzz_1e21_V_per_m2": 0.14, "asymmetry": 0.0, "isotope": "25Mg", "quadrupole_coupling_size_MHz": 0.656, "highest_NQR_line_MHz": 0.197}, "Pt1": {"Vzz_1e21_V_per_m2": null}, "Pt2": {"Vzz_1e21_V_per_m2": null}, "Pt3": {"Vzz_1e21_V_per_m2": null}, "Sb": {"Vzz_1e21_V_per_m2": -9.69, "asymmetry": 0.0, "Vzz_axis": "along c (towards a neighbouring Pt)", "isotope": "121Sb", "quadrupole_coupling_size_MHz": 127, "highest_NQR_line_MHz": 38.2}, "P": {"Vzz_1e21_V_per_m2": -2.11, "asymmetry": 0.0}}}, "ground_state": {"method": "r²SCAN", "program": "dft", "energy_above_hull_meV_per_atom": 7, "magnetic_order": "none"}, "notes_on_the_results": {"notes": ["In 10²¹ V/m², Vzz comes out as −17.4 (asymmetry 0.00) at Pt1, −30.4 (asymmetry 0.00) at Pt2 and +6.3 (asymmetry 0.78) at Pt3. That isn't given as a value, since it's what is left of large parts that cancel, on which our codes have disagreed.", "At Sb, a coarser mesh of k-points changes the gradient by 6%.", "By Löwdin's projections, Sb's p orbital along the axis of Vzz holds 1.09 electrons, and the two across it 1.04 each on average. These counts move charge from anions to cations, so they compare only between sites with like neighbours, and to about 0.03 electron. In our tests an imbalance of under 0.2 electron followed the gradient poorly.", "At Mg and P, a coarser mesh of k-points may change the gradient by up to a quarter, or by 0.04 × 10²¹ V/m² where it is small."]}, "run_times": {"this_property": ["r²SCAN single point with electric field gradients (12 atoms, 1,024 k-points): 15 s on 16 vCPUs (AMD EPYC).", "r²SCAN single point with electric field gradients (12 atoms, 400 k-points): 23 s on 4 vCPUs (AMD EPYC).", "r²SCAN single point (12 atoms, 400 k-points): 32 s on 4 vCPUs (AMD EPYC).", "Together these used 7.7 vCPU-minutes."]}}